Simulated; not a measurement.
{"formula": "BaNb7O9", "space_group": "P4/mmm", "property": "plasma frequency and Fermi velocity", "method": {"name": "r²SCAN", "program": "The DFT code and BoltzTraP2 26.3.1", "known_error": "In our tests on 28 metals, its plasma frequencies missed the measured ones by 13% in the median and were mostly too high, most of all in the magnets Fe and FeSn, at 1.7 and 2.6 times the measured."}, "notes": ["BoltzTraP2 interpolated the bands from 234 irreducible k-points. The sums over the Fermi surface are at 300 K, without spin–orbit coupling. The plasma frequency is Drude's, unscreened. All electrons are taken to have one mean free path λ, which isn't calculated. Correlations that make electrons heavier are left out."], "values": {"plasma_frequency_eV": 2.91, "rms_fermi_velocity_1e5_m_per_s": 4.48, "resistivity_times_mean_free_path_1e-16_ohm_m2": 27.5, "lowest_plasma_frequency_eV": 1.52, "highest_plasma_frequency_eV": 3.4, "resistivity_times_mean_free_path_along_best_axis_1e-16_ohm_m2": 20.6, "resistivity_times_mean_free_path_along_worst_axis_1e-16_ohm_m2": 84.2}, "structure": {"cell": {"a": 4.2, "c": 12.451}, "sites": [["Ba", "1a", 0, 0, 0], ["Nb", "1d", 0.5, 0.5, 0.5], ["Nb", "2h", 0.5, 0.5, 0.1684], ["Nb", "4i", 0, 0.5, 0.3284], ["O", "1c", 0.5, 0.5, 0], ["O", "2e", 0, 0.5, 0.5], ["O", "2g", 0, 0, 0.3344], ["O", "4i", 0, 0.5, 0.1609]], "relaxed_in": "r²SCAN", "starting_structure": "a measured one from the Crystallography Open Database"}, "ground_state": {"method": "r²SCAN", "program": "dft", "energy_above_hull_meV_per_atom": 0, "magnetic_order": "none"}, "notes_on_the_results": {"notes": ["The plasma frequency is 3.40 eV in the ab plane and 1.52 along c, with a root mean square of 2.91.", "The resistivity times λ is 20.6 × 10⁻¹⁶ Ω m² in the ab plane and 84.2 along c, with a harmonic mean of 27.5."]}, "run_times": {"this_property": ["r²SCAN single point with band energies, 5 runs (17 atoms, 196 k-points): from 4 s (bands at 45 k-points) to 34 s (bands at 320 k-points) on 16 vCPUs, summing to 1.7 min.", "BoltzTraP2, band interpolation and Boltzmann transport, 3 runs (17 atoms, 6 bands): from 4 s (45 irreducible k-points) to 4 s (234 irreducible k-points) on 4 vCPUs (AMD EPYC), summing to 12 s.", "Together these used 27 vCPU-minutes."]}}